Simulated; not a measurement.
{"formula": "Pt2Ag7Au2", "space_group": "C2/m", "property": "optical response and colour of a metal", "method": {"name": "r²SCAN", "program": "dft", "known_error": "In our tests on 21 metals, its reflectance near 633 nm missed the measured one by 4 percentage points in the median, but by 19 to 28 in copper, TiN and AuAl₂, and in an earlier test by 38 in VN."}, "notes": ["The spectrum is that of independent particles, without local fields or spin–orbit coupling. The free electrons' damping isn't calculated, but taken as 0.1 eV. The transitions between bands are smeared by 0.1 eV, and their lifetimes, which would smooth peaks and dips, are left out.", "A reflectance is a flat surface's at normal incidence, and the colour is that of its mirror reflection in daylight. They and ε are means over polarisations. The film is free-standing and has that mean ε, and the sunlight is AM1.5G. The sphere is far smaller than the wavelength, and a value for a range is a mean over photon energy.", "r²SCAN puts the filled d bands of Ag too high, so any transitions from them begin too low, in a true metal by some tenths of an eV.", "The lowest plasmon is taken as the first energy at which ε₁ rises through zero with an ε₂ under 2, or under 5 if that zero is sharp."], "values": {"unscreened_plasma_energy_of_free_electrons_eV": 5.2, "least_unscreened_plasma_energy_over_polarisations_eV": 4.78, "polarisation_of_plasmon_and_onset": "in the direction in which the crystal conducts best", "lowest_plasmon_eV": null, "interband_onset_eV": null, "reflectance_percent": {"450 nm": 55, "550 nm": 60, "633 nm": 63, "650 nm": 64}, "permittivity_at_633_nm": {"ε1": -8.6, "ε2": 15}, "interband_ε2": {"0.5 eV": 68, "0.75 eV": 54, "1 eV": 34, "1.25 eV": 26, "1.5 eV": 20, "2 eV": 15, "3 eV": 9.0, "5 eV": 4.2}, "plasmonic_quality_−ε1/ε2_at_633_nm": 0.56, "colour_CIELAB": {"L*": 82, "a*": 1, "b*": 4, "C*": 4}, "sunlight_absorbed_by_an_opaque_piece_percent": 33, "daylight_through_a_10_nm_film_percent": 30, "width_of_hyperbolic_range_eV": 0.0, "absorption_of_a_small_sphere_in_water_um2_per_um3": {"400 to 700 nm": 22, "700 to 1350 nm": 4.7}, "mean_interband_ε2_from_800_to_2500_nm": 39}, "structure": {"cell": {"a": 7.343, "b": 7.78, "c": 6.918, "beta": 101.19}, "sites": [["Pt", "4g", 0, 0.3232, 0], ["Ag", "2c", 0, 0, 0.5], ["Ag", "4i", 0.1519, 0, 0.9163], ["Ag", "8j", 0.2325, 0.3159, 0.7057], ["Au", "4i", 0.3915, 0, 0.6445]], "relaxed_in": "r²SCAN", "starting_structure": "a calculated one from the Alexandria database"}, "ground_state": {"method": "r²SCAN", "program": "dft", "energy_above_hull_meV_per_atom": 91, "magnetic_order": "none"}, "notes_on_the_results": {"notes": ["The free electrons' plasma energy is 5.20 eV (5.6 at 24° from c, 5.2 at 12° from a and 4.8 along b). The plasmon is given for light polarised in the direction in which the crystal conducts best. That polarisation's ε₁ first rises through zero at 6.24 eV, but with an ε₂ of 2.9 that is too damped to count as a plasmon. With such a loss a zero counts only if its width is under a fifth of its energy, and this one's width is 4.86 eV. That polarisation has no plasmon up to 24 eV.", "For light polarised in the direction in which the crystal conducts best, the ε₂ of the transitions between bands is already over 1 at 0.3 eV, the lowest energy that is looked at, so no onset is given.", "At 633 nm, depending on the polarisation, the reflectance runs from 61 to 64%, a contrast of 3 points.", "The absorption of a small sphere of it in water has no strong, clear peak between 0.5 and 5 eV, but rises to 93 μm² per μm³ by 5 eV. The sphere's plasmon needs ε₁ near −3.5 and a small ε₂.", "From 6.08 eV to 6.25 eV, ε₁ is negative for one polarisation and positive for another. But to count as hyperbolic it has to be larger in size than ε₂ in both, and no such range is 0.05 eV wide. Within that stretch it comes nearest at 6.19 eV, where ε is −0.08 + 3.0i at 43° from c and 0.09 + 3.1i at 32° from a."]}, "run_times": {"this_property": ["r²SCAN single point with independent-particle optics (11 atoms, 320 k-points, 175 bands, k·p interpolation between the k-points): 35 s on 16 vCPUs (AMD EPYC)."]}}